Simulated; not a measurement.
{"formula": "Y2IrPtIn4", "space_group": "Amm2", "property": "Bader charges", "method": {"name": "r²SCAN, with Bader's analysis of the density", "program": "our DFT code", "known_error": "In our tests on over 100 crystals, our DFT code's and VASP's mean charges of an element differed by 0.01 e in the median, and by about 0.3 e at most, in perchlorates, where our DFT code's match a calculation with all the electrons."}, "notes": ["A Bader charge is not an oxidation state: in a salt it's usually smaller, and in an alloy it also counts how the atoms share the space.", "Our own script averages the atoms' charges, and gives any maximum of the density on a bond between two like atoms of a non-metal or metalloid to those atoms.", "Electrons between the atoms, as in an electride, count as an atom's unless the density has a maximum there.", "The values leave out spin–orbit coupling."], "values": {"mean_charges_e": {"Y": 1.71, "Ir": -1.77, "Pt": -1.74, "In": 0.02}, "mean_basin_volumes_Å3": {"Y": 16.5, "Ir": 26.8, "Pt": 26.6, "In": 22.3}}, "structure": {"cell": {"a": 7.7, "b": 4.382, "c": 10.4}, "sites": [["Y", "2a", 0, 0, 0], ["Y", "2b", 0.5, 0, 0.1445], ["Ir", "2a", 0, 0, 0.2887], ["Pt", "2b", 0.5, 0, 0.8568], ["In", "4c", 0.1983, 0, 0.7131], ["In", "4c", 0.2988, 0, 0.4324]], "relaxed_in": "r²SCAN", "starting_structure": "a calculated one from the Open Quantum Materials Database"}, "ground_state": {"method": "r²SCAN", "program": "our DFT code", "energy_above_hull_meV_per_atom": 7, "magnetic_order": "none"}, "run_times": {"this_property": ["Our DFT code, r²SCAN single point with Bader charges (8 atoms, 540 k-points): 56 s on 4 vCPUs (AMD EPYC)."]}}